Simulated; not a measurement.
{"material": "amorphous Ga₅₀In₃₁W₁₉ oxide", "nominal_atomic_percent": {"Ga": 17.95, "In": 11.13, "O": 64.09, "W": 6.82}, "how_its_cells_were_made": "The learned potential PET-MAD-S 1.6 cooled 6 melts of about 102 atoms (starting temperature 3000 to 3500 K) at 67 to 77 K/ps, with its pressure corrected to DFT's, to 45% of their starting temperature, and then to 300 K in a few ps. VASP, in r²SCAN+rVV10 without spin, then relaxed each glass's atoms and volume at 0 K. Springs kept the hot anions from pairing. So fast a quench leaves more disorder than a real glass has, and the composition may really crystallise or unmix.", "cell": "Number 3 of 5. One cell's values scatter about the glass's.", "atoms_in_the_cell": {"Ga": 18, "In": 12, "O": 66, "W": 7}, "structure": {"method": "A learned potential's quench, last relaxed in r²SCAN+rVV10 by our DFT code.", "cubic_cell_side_angstrom": 11.12, "positions_angstrom": {"Ga": [[0.99, 5.32, 0.72], [4.75, 7.69, 1.18], [7.89, 2.99, 8.56], [5.28, 4.38, 4.05], [7.05, 5.94, 6.54], [10.92, 2.25, 4.45], [7.92, 8.99, 1.83], [5.98, 10.74, 4.81], [3.64, 4.83, 10.96], [8.11, 0.34, 10.63], [10.12, 5.2, 5.87], [3.08, 7.09, 3.92], [5.56, 2.38, 9.85], [1.93, 2.42, 1.67], [10.29, 7.83, 0.08], [10.44, 5.26, 9.07], [4.41, 0.44, 7.64], [5.44, 9.96, 9.84]], "In": [[0.58, 0.01, 10.51], [4.4, 8.02, 6.95], [1.01, 7.42, 6.7], [10.19, 2.77, 10.85], [8.77, 8.61, 4.98], [7.56, 2.82, 5.51], [2.17, 4.08, 4.46], [7.72, 10.99, 7.4], [8.21, 1.02, 2.76], [10.93, 6.94, 3.35], [6.38, 4.65, 1.07], [5.9, 7.84, 3.88]], "O": [[10.21, 0.27, 3.29], [6.89, 4.14, 3.08], [8.44, 4.65, 6.49], [5.32, 6.1, 7.26], [5.88, 0.4, 6.55], [3.88, 8.35, 10.84], [7.38, 2.02, 10.16], [0.05, 6.8, 1.31], [6.21, 8.19, 10.07], [7.74, 7.07, 8.01], [9.33, 3.8, 9.22], [6.93, 5.56, 10.26], [6.13, 3.54, 8.44], [8.4, 5.34, 1.32], [7.24, 10.46, 9.35], [4.99, 3.48, 0.04], [9.49, 6.57, 9.94], [5.88, 4.08, 5.83], [10.81, 4.23, 1.9], [2.37, 4.13, 1.06], [7.42, 7.02, 5.11], [3.71, 4.65, 9.04], [3.42, 1.45, 1.19], [0.21, 0.92, 5.68], [10.45, 7.12, 5.42], [9.8, 0.77, 10.13], [9.17, 2.73, 3.99], [4.72, 5.88, 0.95], [3.88, 3.36, 3.62], [1.27, 2.45, 3.38], [9.06, 9.89, 6.47], [2.75, 7.69, 5.63], [1.65, 10.97, 2.31], [8.32, 1.86, 7.21], [2.65, 7.55, 8.24], [5.34, 9.07, 5.45], [1.68, 5.96, 3.58], [3.89, 8.22, 2.73], [0.49, 7.97, 9.91], [0.86, 0.86, 8.49], [6.5, 7.79, 1.85], [11.11, 5.74, 7.47], [8.08, 10.76, 1.21], [8.84, 2.6, 1.44], [0.22, 3.84, 5.39], [9.51, 5.33, 3.92], [4.66, 11.06, 3.47], [8.51, 8.32, 0.09], [2.31, 6.37, 10.84], [0.72, 1.74, 0.48], [3.12, 4.71, 6.3], [6.18, 1.6, 1.77], [7.24, 9.66, 3.7], [5.25, 10.34, 0.61], [2.85, 0.11, 6.62], [0.66, 9.45, 7.12], [9.47, 8.54, 2.89], [4.56, 9.67, 8.24], [2.11, 9.91, 9.98], [0.32, 4.46, 10.36], [10.93, 9.63, 0.83], [4.78, 0.78, 9.44], [4.7, 6.13, 4.17], [7.1, 1.11, 4.45], [0.81, 8.85, 3.72], [4.05, 2.44, 7.36]], "W": [[4.41, 4.2, 7.43], [0.19, 10.11, 2.6], [4.81, 0.52, 1.79], [9.13, 4.21, 2.5], [2.31, 8.07, 9.93], [7.62, 7.11, 9.8], [1.1, 0.04, 6.96]]}}, "density": {"method": "The volume that VASP's r²SCAN+rVV10 gave after the learned potential's quench.", "known_error": "It was 4% from the measured density (root mean square) in 45 oxide glasses and dense films.", "g_per_cm3": 6.01}, "thermal_conductivity": {"method": "Calculated by the harmonic theory of Allen and Feldman, in r²SCAN+rVV10 without spin, by our plane-wave PAW DFT code. That relaxed the cell's atoms again at its volume, to 0.003 eV/Å, and found its force constants by perturbation theory, at 500 eV and Γ. They were interpolated to 4×4×4 wavevectors, with the long-ranged forces of the Born charges. A mode's diffusivity sums its couplings to the others by the heat flux, and we gave that sum's delta function a Gaussian's standard deviation of 1 meV, which is four spacings of the lower half of the modes. The modes have Bose–Einstein statistics, and the structure is frozen at every temperature. Anharmonicity, the long free paths of sound waves, any electrons' heat and a film's interfaces are left out.", "known_error": "It usually reads low, and it failed its check on films. For about 55 bulk oxide glasses at room temperature, it gave a median 0.8 of the measured value, and 0.65 to 1.1 for eight in ten. About a quarter of those were measured as diffusivities, which we multiplied by our own heat capacities. For 19 oxide and nitride films the median was 0.8 too, but that range was 0.5 to 1.6, and it predicted the changes between one laboratory's films no better than assuming none. In–Zn and In–Ga–Zn oxides read 0.45 to 0.75, and no oxide of Hf or Zr could be checked. Other temperatures are nearly unchecked, and the cold values can be much lower still, as Si₃N₄'s was at 100 K.", "at_300_k_w_per_m_k": 0.649, "along_x_y_and_z_at_300_k_w_per_m_k": [0.655, 0.632, 0.661], "by_temperature_w_per_m_k": {"100 K": 0.379, "150 K": 0.49, "200 K": 0.563, "250 K": 0.613, "300 K": 0.649, "400 K": 0.695, "500 K": 0.72, "600 K": 0.736}}, "dielectric_response": {"method": "Perturbation theory in r²SCAN+rVV10 by our DFT code, on a shifted 2×2×2 mesh, with the ions' part from the harmonic modes at Γ. One soft mode can dominate that part in a cell.", "known_error": "These weren't themselves checked against measurements. In 356 oxide cells both constants were a median 2% above those of a method in VASP, whose static constant erred by about 25% against measured oxides. That one was 1.6 to 1.8 times too high for five of nine films with much La or Zr, and only 0.4 to 0.6 of the four highest measured constants, those of Nb₂O₅, SrTa₂O₆, LaLuO₃ and a bismuth borate.", "electronic_dielectric_constant": 3.76, "static_dielectric_constant": 11.6, "mean_born_charges_e": {"Ga": 3.15, "In": 3.28, "O": -1.99, "W": 5.04}}, "notes_on_the_results": {"remarks": ["One melt gave no relaxation. The relaxation stalled."]}, "run_times": ["r²SCAN+rVV10 relaxation, perturbation theory with a field and Allen–Feldman sums in our DFT code (103 atoms): 723 s on 16 vCPUs (AMD EPYC)."]}